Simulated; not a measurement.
{"material": "an amorphous solid of 31.2% In₂O₃, 31.2% Ga₂O₃, 37.5% ZnO by moles", "nominal_atomic_percent": {"Ga": 16.13, "In": 16.13, "O": 58.06, "Zn": 9.68}, "how_its_cells_were_made": "The learned potential PET-MAD-S 1.6 cooled 6 melts of about 99 atoms (starting temperature 3100 to 3700 K) at 68 to 82 K/ps, with its pressure corrected to DFT's, to 45% of their starting temperature, and then to 300 K in a few ps. VASP, in r²SCAN+rVV10 without spin, then relaxed each glass's atoms and volume at 0 K. Springs kept the hot anions from pairing. So fast a quench leaves more disorder than a real glass has, and the composition may really crystallise or unmix.", "cells": 6, "density": {"method": "The volume that VASP's r²SCAN+rVV10 gave after the learned potential's quench.", "known_error": "It was 4% from the measured density (root mean square) in 45 oxide glasses and dense films.", "g_per_cm3": 5.99}, "thermal_conductivity": {"method": "Calculated by the harmonic theory of Allen and Feldman, in r²SCAN+rVV10 without spin, by our plane-wave PAW DFT code. That relaxed each cell's atoms again at its volume, to 0.003 eV/Å, and found its force constants by perturbation theory, at 500 eV and Γ. They were interpolated to 4×4×4 wavevectors, with the long-ranged forces of the Born charges. A mode's diffusivity sums its couplings to the others by the heat flux, and we gave that sum's delta function a Gaussian's standard deviation of 0.99 to 1 meV, which is four spacings of the lower half of the modes. The modes have Bose–Einstein statistics, and the structure is frozen at every temperature. Anharmonicity, the long free paths of sound waves, any electrons' heat and a film's interfaces are left out.", "known_error": "It usually reads low, and it failed its check on films. For about 55 bulk oxide glasses at room temperature, it gave a median 0.8 of the measured value, and 0.65 to 1.1 for eight in ten. About a quarter of those were measured as diffusivities, which we multiplied by our own heat capacities. For 19 oxide and nitride films the median was 0.8 too, but that range was 0.5 to 1.6, and it predicted the changes between one laboratory's films no better than assuming none. In–Zn and In–Ga–Zn oxides read 0.45 to 0.75, and no oxide of Hf or Zr could be checked. Other temperatures are nearly unchecked, and the cold values can be much lower still, as Si₃N₄'s was at 100 K.", "numerical_tests": "In tests on three to fourteen oxide cells each, other k-points, a higher cutoff or HSE06 moved the value at 300 K by under 2%. Twice the atoms moved Al₂O₃'s by 2%, and SiO₂'s by −1 ± 8%. VASP's force constants, with our own sum, agreed within 3% in two cells.", "at_300_k_w_per_m_k": 0.775, "its_standard_error_over_the_cells": 0.01, "by_cell_at_300_k_w_per_m_k": {"1": 0.8, "2": 0.772, "3": 0.747, "4": 0.792, "5": 0.801, "6": 0.739}, "thermal_diffusivity_at_300_k_mm2_per_s": 0.303, "by_temperature_w_per_m_k": {"100 K": 0.447, "150 K": 0.581, "200 K": 0.671, "250 K": 0.732, "300 K": 0.775, "400 K": 0.827, "500 K": 0.855, "600 K": 0.872}}, "minimum_thermal_conductivity": {"method": "Cahill and Pohl's formula, for comparison, with the speeds of sound from Voigt's averages of VASP's r²SCAN+rVV10 elastic constants. For those a learned potential proposed how the ions follow a strain.", "known_error": "For about 75 oxides and nitrides, the value at 300 K was a median 1.0 times the measured one, and 0.7 to 1.6 for eight in ten. Such cells' Young's moduli average about a fifth under the measured ones, so the speeds are probably a tenth low.", "longitudinal_and_transverse_speeds_km_per_s": [4.97, 2.57], "at_300_k_w_per_m_k": 0.93, "at_high_temperature_w_per_m_k": 1.0}, "thermodynamics": {"method": "Our harmonic sums over the same r²SCAN+rVV10 modes of our DFT code, at constant volume.", "known_error": "They weren't checked against measurements. They leave out anharmonicity, expansion, the glass transition and the configurational entropy.", "heat_capacity_j_per_g_k": {"100 K": 0.192, "150 K": 0.278, "200 K": 0.343, "250 K": 0.392, "300 K": 0.427, "400 K": 0.471, "500 K": 0.496, "600 K": 0.511}, "vibrational_entropy_at_300_k_j_per_k_and_mole_of_atoms": 21.6, "zero_point_energy_mev_per_atom": 63.7}, "vibrations": {"method": "Our sums over the same harmonic r²SCAN+rVV10 modes and Allen–Feldman diffusivities of our DFT code, with the cells pooled. A participation ratio is 1 where all atoms share a mode's energy equally.", "known_error": "They weren't checked against measurements. In four cells of various glasses, VASP's wavenumbers agreed within about 5 cm⁻¹ (root mean square). So small a cell describes the lowest band poorly, and overstates a localised mode's participation ratio.", "columns": ["per cent of the modes", "their mean diffusivity in mm²/s", "per cent of the conductivity at 300 K", "their mean participation ratio at Γ", "per cent of the infrared intensity at Γ, by the Born charges of every cell"], "by_wavenumber_per_cm": {"0 to 50": [1.8, 0.829, 6.4, 0.17, 0.3], "50 to 100": [9.1, 0.473, 18.1, 0.29, 1.1], "100 to 150": [12.0, 0.398, 19.8, 0.34, 2.4], "150 to 200": [10.2, 0.359, 14.6, 0.38, 4.1], "200 to 250": [8.6, 0.282, 9.4, 0.39, 4.9], "250 to 300": [7.6, 0.217, 6.1, 0.37, 6.4], "300 to 350": [6.8, 0.199, 4.7, 0.32, 9.2], "350 to 400": [5.6, 0.198, 3.6, 0.25, 11.2], "400 to 450": [5.5, 0.221, 3.7, 0.23, 16.1], "450 to 500": [5.7, 0.226, 3.6, 0.23, 12.5], "500 to 550": [6.0, 0.216, 3.3, 0.23, 9.2], "550 to 600": [5.8, 0.201, 2.7, 0.21, 8.1], "600 to 650": [5.1, 0.179, 1.9, 0.18, 5.7], "650 to 700": [4.8, 0.15, 1.4, 0.15, 4.9], "700 to 750": [3.7, 0.078, 0.5, 0.08, 2.6], "750 to 800": [1.3, 0.032, 0.1, 0.04, 1.1], "800 to 850": [0.2, 0.003, 0.0, 0.02, 0.1], "850 to 900": [0.1, 0.014, 0.0, 0.01, 0.2]}}, "dielectric_response": {"method": "Perturbation theory in r²SCAN+rVV10 by our DFT code, on a shifted 2×2×2 mesh, with the ions' part from the harmonic modes at Γ. One soft mode can dominate that part in a cell, so these are medians over every cell.", "known_error": "These weren't themselves checked against measurements. In 356 oxide cells both constants were a median 2% above those of a method in VASP, whose static constant erred by about 25% against measured oxides. That one was 1.6 to 1.8 times too high for five of nine films with much La or Zr, and only 0.4 to 0.6 of the four highest measured constants, those of Nb₂O₅, SrTa₂O₆, LaLuO₃ and a bismuth borate.", "electronic_dielectric_constant": 4.09, "static_dielectric_constant": 14.0, "mean_born_charges_e": {"Ga": 2.91, "In": 3.22, "O": -2.07, "Zn": 2.15}}, "run_times": ["r²SCAN+rVV10 relaxation, perturbation theory with a field and Allen–Feldman sums in our DFT code, 6 runs (98 to 100 atoms): 564 to 820 s each on 16 vCPUs (AMD EPYC)."]}